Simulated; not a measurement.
{"series": "Two layers of WS₂, parallel", "what_changes": "the density of added electrons", "about": "These values are gathered from the members' own records, and the series may have further members that aren't given here. A pair of members is compared in the methods that have both. The methods disagree on it if two put it in opposite orders, each by more than any stated margin, and it's otherwise too close to tell if one is within that margin. Signs are counted likewise. A percentage is null where the mean size is within the margin. Agreement between methods doesn't show that they're right.", "quantities": [{"quantity": "the potential's step in the first hollow (AbA BcB), in mV", "methods_and_checks": ["Plane-wave PAW DFT in VASP, for free-standing layers with static nuclei, each in its method's own structure. Each layer's type of structure is assumed, and it may never have been made in that form. A stacking's letters are its planes' sites from the bottom, with capitals for the anions and a space between layers. A step is the electrostatic potential in the vacuum above less that below. With carriers, r²SCAN+rVV10's steps are 38% off those measured in bilayers over one gate, and mostly too high. The atoms are held."], "members": [{"member": "−3×10¹³ electrons/cm²", "r²SCAN+rVV10": -35.0, "LDA": -63.6}, {"member": "−1×10¹³ electrons/cm²", "r²SCAN+rVV10": -46.1, "LDA": -74.3}, {"member": "−0.3×10¹³ electrons/cm²", "r²SCAN+rVV10": -51.0, "LDA": -78.5}, {"member": "0×10¹³ electrons/cm²", "r²SCAN+rVV10": -53.3, "LDA": -80.4}, {"member": "+0.3×10¹³ electrons/cm²", "r²SCAN+rVV10": -38.4, "LDA": -74.6}, {"member": "+1×10¹³ electrons/cm²", "r²SCAN+rVV10": -26.2, "LDA": -62.8}, {"member": "+3×10¹³ electrons/cm²", "r²SCAN+rVV10": -14.2, "LDA": -37.7}], "agreement": {"margin": 0.5, "all methods": {"on_each_member's_sign": {"agree": 7, "disagree": 0}, "on_each_pair's_order": {"agree": 19}}, "LDA against r²SCAN+rVV10": {"on_each_member's_sign": {"agree": 7, "disagree": 0}, "on_each_pair's_order": {"agree": 20, "disagree": 0}, "mean_difference": -29.7, "mean_absolute_difference_as_percent_of_the_mean_size": 78.6, "mean_absolute_difference_in_changes_between_members_as_percent_of_their_mean_size": 32.9}}}, {"quantity": "the energy of the bridge over the first hollow (AbA BcB), in meV per cell"}]}